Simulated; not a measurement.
{"formula": "Mn2FeSnN", "space_group": "P4/mmm", "property": "Mössbauer parameters", "of": {"nucleus": "119Sn"}, "method": {"name": "r²SCAN", "program": "dft", "known_error": "In our tests its isomer shifts missed 27 measured ones by 0.12 mm/s on average, and its splittings were typically a quarter off, and too large for tin(II)."}, "notes": ["The parameters are for atoms at rest. Velocities are for the γ ray of 23.87 keV. The splitting has the sign of eQVzz, for the excited level's tabulated quadrupole moment Q of −132 mb (Stone, IAEA, INDC(NDS)-0833, 2021).", "The hyperfine field rests on the calculated magnetic order, leaves out its orbital and dipolar parts, and isn't given as a value. At Sb in Pd₂MnSb it was 15% too large (Phys. Rev. C 13, OSTI 7362589).", "The isomer shift is against CaSnO₃ or SnO₂, from the density at the nucleus by a straight line that is fitted to the measured shifts of 27 sites. How well it ranks similar crystals hasn't been tested.", "Spin–orbit coupling is left out, which can move the gradients at and beside Sn. In our tests it moved some heavy elements' by next to nothing, and Bi's in Bi₂Se₃ by over half.", "The gradients are those of the magnetic state, whose order, uneven filling of the orbitals or slight distortion can give a site a gradient or an asymmetry that the structure's symmetry forbids.", "The remaining notes are on the crystal's structure and ground state.", "r²SCAN can give a metal moments that are too large, or that the real one lacks, and can choose the wrong order.", "r²SCAN's large moments on Mn made several metals' volumes over 5% too large in our tests.", "r²SCAN puts the magnetic metals Cr, Fe and Co too low in energy beside many of their compounds, so this crystal's energy above the hull may be too high."], "caution": "The crystal's structure or ground state is in some doubt; see the notes after the results.", "structure": {"cell": {"a": 4.128, "c": 3.877}, "sites": [["Mn", "2e", 0, 0.5, 0.5], ["Fe", "1a", 0, 0, 0], ["Sn", "1c", 0.5, 0.5, 0], ["N", "1b", 0, 0, 0.5]], "relaxed_in": "r²SCAN", "starting_structure": "a calculated one from the Alexandria database"}, "values": {"sites": {"Sn": {"isomer_shift_mm_per_s": 1.76, "quadrupole_splitting_mm_per_s": -0.48, "Vzz_1e21_V_per_m2": 5.6, "asymmetry": 0.45, "Vzz_axis": "at right angles to c", "contact_hyperfine_field_T": null}}}, "ground_state": {"method": "r²SCAN", "program": "dft", "energy_above_hull_meV_per_atom": 95, "magnetic_order": "ferrimagnetic", "kind_of_order_is_decided_in_this_method": false}, "notes_on_the_results": {"notes": ["At Sn the calculation gives a contact hyperfine field of +55.8 T, counted as positive along the crystal's net spin moment.", "By Löwdin's projections, Sn's valence shell holds 1.55 s and 3.40 p electrons, of which the p orbital along the axis of Vzz holds 1.09 electrons, and the two across it 1.16 each on average. These counts move charge from anions to cations, so they compare only between sites with like neighbours, and to about 0.03 electron. In our tests an imbalance of under 0.2 electron followed the gradient poorly. In a few test crystals an s electron was worth about +3.6 mm/s of shift, and a p electron −0.4.", "The remaining notes are on the crystal's structure and ground state.", "The magnetic order is undecided, since most of the net moment is that of Fe spins, alone or in chains or layers, on which the other spins' couplings largely cancel, and no order was obtained that differs only in that these alternate.", "In its magnetic order, a distortion strains the crystal by up to 0.8%, which is averaged out in the structure that is given."]}, "run_times": {"this_property": ["r²SCAN single point with electric field gradients, 2 runs (5 atoms, spin-polarised): 47 s (2,662 k-points) and 59 s (5,880 k-points) on 16 vCPUs.", "r²SCAN single point (5 atoms, 1,296 k-points, spin-polarised): 67 s on 4 vCPUs (Intel Xeon).", "Together these used 33 vCPU-minutes."]}}